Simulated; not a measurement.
{"formula": "CaSi2O5", "space_group": "C2/c", "property": "surface energy and band edges", "of": {"face": "(1 1 0)", "termination": "O, with CaSi at 1.48 Å beneath it as cut"}, "method": {"name": "r²SCAN on a slab, with HSE06 for the band edges that are marked so", "program": "dft", "known_error": "In our tests on ten faces, ionisation energies were on average 0.4 eV off in HSE06 and 0.8 in r²SCAN, and up to 1.1 and 1.7 too low (MgO), and seven faces' affinities 0.3 and 0.4 eV off on average, and up to 0.9 and 1.2; the surface energy is untested."}, "notes": ["The band edges are the crystal's own, and leave out the face's states in the gap.", "The cut isn't flat, but goes round some atoms.", "The cut breaks 17.9 Ca–O (2.37 to 2.38 Å) and 6.0 Si–O (1.86 Å) bonds per nm², for the two new faces together.", "The slab is bare and stoichiometric. A learned potential (PET-OMat) chose its cut and starting positions, from which r²SCAN relaxed it, with its middle held. A reconstruction may have been missed.", "The remaining notes are on the crystal's structure and ground state.", "The gap in r²SCAN is typically 20 to 30% too narrow, by our tests."], "caution": "Some of these results are doubtful; see the notes after them.", "values": {"surface_energy_J_per_m2": 1.14, "ionisation_energy_eV": 7.88, "electron_affinity_eV": 2.04, "ionisation_energy_hse06_eV": 8.73, "electron_affinity_hse06_eV": 1.77, "gap_at_face_eV": 4.62, "filled_surface_states_above_valence_top_eV": 0.88, "empty_surface_states_below_conduction_bottom_eV": 0.34, "tensile_surface_stress_averaged_over_directions_N_per_m": 3.3, "outer_atoms_move_out_from_slab_middle_A": {"O": -0.3}}, "structure": {"cell": {"a": 6.355, "b": 8.393, "c": 6.561, "beta": 113.35}, "sites": [["Ca", "4e", 0, 0.3286, 0.25], ["Si", "4a", 0, 0, 0], ["Si", "4e", 0, 0.6858, 0.25], ["O", "4e", 0, 0.0593, 0.25], ["O", "8f", 0.0958, 0.2003, 0.6037], ["O", "8f", 0.1977, 0.4332, 0.9129]], "relaxed_in": "r²SCAN", "starting_structure": "a guess, made by putting other elements into another crystal's structure, and relaxing or resizing it with learned potentials", "slab": {"atoms": 80, "thickness_A": 24.0, "surface_cell": {"a": 5.26, "b": 6.56, "gamma": 103.8}}}, "ground_state": {"method": "r²SCAN", "program": "dft", "energy_above_hull_meV_per_atom": 61, "magnetic_order": "none"}, "notes_on_the_results": {"notes": ["The face's states suggest that broken Si–O bonds are left dangling, and a face that rebonds can have a far lower energy and other band edges.", "The remaining notes are on the crystal's structure and ground state.", "The crystal's relaxation began in space group P-1 with 16 atoms in the primitive cell, and ended within 0.03 Å of the higher symmetry of space group C2/c."]}, "run_times": {"this_property": ["The learned potential PET-OMat, first guess at the structure, which DFT may not use (16 atoms): 9 s on 4 vCPUs (Intel Xeon).", "The learned potential PET-OMat, screening and relaxations of candidate slabs, 3 runs (at most 128 atoms): from 3.3 min (1 face) to 22 min (15 faces) on 16 vCPUs, summing to 30 min.", "r²SCAN relaxation in a fixed cell, 6 runs (cell with vacuum): from 20 s (48 atoms, 12 k-points, 6 steps) to 50 s (96 atoms, 6 k-points, 7 steps) on 16 vCPUs, summing to 3.0 min.", "r²SCAN single point, 9 runs (cell with vacuum): from 8 s (48 atoms, 6 k-points) to 44 s (96 atoms, 9 k-points) on 16 vCPUs, summing to 3.2 min.", "r²SCAN single point, 3 runs (16 atoms): from 15 s (81 k-points) to 18 s (96 k-points) on 4 vCPUs (Intel Xeon), summing to 50 s.", "r²SCAN single point with band energies, 3 runs (cell with vacuum): from 70 s (80 atoms, 16 k-points, bands at 29 k-points) to 1.9 min (96 atoms, 9 k-points, bands at 20 k-points) on 16 vCPUs, summing to 4.5 min.", "r²SCAN single point with band energies, 2 runs (16 atoms, bands at 1 k-point): 11 s (45 k-points) and 11 s (48 k-points) on 4 vCPUs (Intel Xeon).", "HSE06 single point with band energies (16 atoms, 45 k-points, bands at 1 k-point): 9 s on 16 vCPUs (AMD EPYC).", "HSE06 single point, 3 runs (cell with vacuum): from 41 s (64 atoms, 4 k-points) to 53 s (48 atoms, 6 k-points) on 16 vCPUs, summing to 2.4 min.", "Together these used 12 vCPU-hours.", "These runs were for 3 cuts of its faces together."]}}